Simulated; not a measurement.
{"formula": "K3NaTl4Br8", "space_group": "R-3m", "property": "relaxed structure and formation energy", "method": {"name": "r²SCAN+rVV10", "program": "our DFT code"}, "notes": ["A learned potential took the relaxation's first steps, and DFT finished it. No distortion of lower symmetry was looked for, except any that an order of spins or orbitals brings, so the crystal may be unstable against one.", "The values with spin–orbit coupling rest on a further run, with no atom moved. All the others leave it out. In our tests on six compounds, our DFT code and VASP differed by 0.01 eV per atom on average in the coupling's effect on the formation energy.", "The hull is built from a list of measured and predicted phases of these elements, in the same method. Most of those were relaxed by a learned potential and then loosely by DFT, which in a few left the potential's cell as it was.", "Without spin–orbit coupling, which lowers free atoms of Tl, Pb, Bi and Po, the cohesive energy is too high.", "A label such as Tl1 counts that element's sites, in the structure's order.", "The formation energy is relative to bcc K, bcc Na, hcp Tl and solid Br₂.", "Our list of phases has no other structure of this formula, so none was compared.", "Without spin–orbit coupling, the gap in r²SCAN+rVV10 of a halide of Tl or Pb is typically about 10% too narrow.", "With spin–orbit coupling a gap in r²SCAN+rVV10 is usually too narrow, so it needn't be nearer the real one than the gap without."], "caution": "Some of these results are doubtful; see the notes after them.", "values": {"formation_energy_eV_per_atom": -1.415, "energy_above_hull_meV_per_atom": 30, "cohesive_energy_eV_per_atom": 2.99, "band_gap_eV": 3.48, "density_g_per_cm3": 4.82, "volume_Å3_per_atom": 34.41, "magnetic_order": "none", "formation_energy_with_spin_orbit_eV_per_atom": -1.37, "band_gap_with_spin_orbit_eV": 3.24, "dimensions_of_bonding": 3, "is_polar": false, "nearest_neighbours_Å": {"Na–Br": 3.1, "K–Br": 3.22, "Tl–Br": 3.29}, "neighbours": {"K": "6 Br at 3.22 Å [KBr₆ octahedron, angles 86 to 94°]", "Na": "6 Br at 3.10 Å [NaBr₆ octahedron]", "Tl1": "6 Br at 3.40 Å [TlBr₆ octahedron]", "Tl2": "6 Br at 3.29 Å [TlBr₆ octahedron, angles 84 to 96°]", "Br1": "3 K at 3.22 Å and 3 Tl at 3.29 Å", "Br2": "1 Na at 3.10 Å, 2 K at 3.22 Å and 3 Tl (2 at 3.29 and 1 at 3.40 Å)"}, "lowest_mixture_of_other_formulas": [{"formula": "TlBr", "space_group": "Pm-3m", "share_of_atoms": 0.5, "formation_energy_eV_per_atom": -0.954, "structure_is_from": "the Materials Project"}, {"formula": "KBr", "space_group": "Fm-3m", "share_of_atoms": 0.375, "formation_energy_eV_per_atom": -1.979, "structure_is_from": "the Materials Project"}, {"formula": "NaBr", "space_group": "Fm-3m", "share_of_atoms": 0.125, "formation_energy_eV_per_atom": -1.8, "structure_is_from": "the Materials Project"}], "energy_above_that_mixture_meV_per_atom": 30}, "structure": {"cell": {"a": 9.127, "c": 22.898}, "sites": [["K", "9d", 0.5, 0, 0.5], ["Na", "3b", 0, 0, 0.5], ["Tl", "3a", 0, 0, 0], ["Tl", "9e", 0.5, 0, 0], ["Br", "6c", 0, 0, 0.2474], ["Br", "18h", 0.1606, 0.8394, 0.5779]], "relaxed_in": "r²SCAN+rVV10", "before_relaxation": {"source": "a calculated one from the Alexandria database", "space_group": "R-3m", "cell": {"a": 9.373, "c": 23.186}, "sites": [["K", "9d", 0.5, 0, 0.5], ["Na", "3b", 0, 0, 0.5], ["Tl", "3a", 0, 0, 0], ["Tl", "9e", 0.5, 0, 0], ["Br", "6c", 0, 0, 0.2477], ["Br", "18h", 0.1611, 0.8389, 0.5785]]}}, "notes_on_the_results": {"notes": ["Through its 6 Br, Na shares edges with 6 Tl, and corners with 6 Tl. Through its 6 Br, Tl1 shares edges with 6 Tl, and corners with 6 Na. Through its 6 Br, Tl2 shares edges with 2 Na and 6 Tl. That count leaves out K.", "No moments survive from a start with parallel spins.", "Whether the band gap is direct is left open, since the calculated cell is nearly 4 copies of a smaller one, whose bands it folds together."], "on_the_method": {"known_error": "On compounds with a large volume per atom in our tests, it missed measured formation enthalpies by 0.06 eV per atom and volumes by 1.7% on average. Its competing phases and elements may have used any of our builds. Put on one zero, their energies agreed within 0.13 meV per atom in nine of ten, but about one magnetic run in fifty ended in another state."}}, "run_times": {"relaxation_and_ground_state": ["The learned potential PET-MAD, first guess at the structure, which DFT may not use (16 atoms): 8 s on 4 vCPUs (AMD EPYC).", "Our DFT code, r²SCAN+rVV10 single point, 2 runs (16 atoms, 16 k-points): 10 s and 35 s (spin-polarised) on 4 vCPUs (Intel Xeon).", "Our DFT code, r²SCAN+rVV10 relaxation, 2 runs (16 atoms): 4 s (4×4×4 k-mesh, 2 steps) and 10 s (16 k-points, 6 steps) on 16 vCPUs.", "Our DFT code, r²SCAN+rVV10 single point with band energies (16 atoms, 16 k-points, bands at 28 k-points): 9 s on 16 vCPUs (Intel Xeon).", "Our DFT code, r²SCAN+rVV10 single point with band energies (16 atoms, 16 k-points, bands at 3 k-points): 12 s on 4 vCPUs (Intel Xeon).", "Our DFT code, r²SCAN+rVV10+SOC single point with band energies, 2 runs (16 atoms, 16 k-points): 13 s (bands at 8 k-points) and 19 s (with a search for the band edges over many further k-points) on 16 vCPUs (Intel Xeon).", "Together these used 19 vCPU-minutes."]}}